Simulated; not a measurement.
{"formula": "Rb2HfBr2Cl4", "space_group": "I4/mmm", "property": "orbital make-up of the electronic states", "method": {"name": "r²SCAN+rVV10, with Löwdin's projections of the states", "program": "our DFT code", "known_error": "In our tests on 61 crystals, our DFT code and VASP agreed within 0.05 eV on a centre and 1 point on a share nine times in ten, but another choice of orbitals often changes a share by 10 to 60% of itself, and typically moves a centre by 0.1 eV, or by 0.3 for an early metal's d and 0.7 for a metal's p."}, "notes": ["Our DFT code projects the states on free atoms' orbitals, made orthogonal by Löwdin's method, and our own script averages over energy, so counts and shares are approximate.", "A shell's centre is the mean energy of the middle 80% of its filled states, over all its element's atoms, and its marks are the means around their 10% and 90% points. Its count includes its share of the bonds, so a formally empty shell has one too.", "Energies are from the valence-band top, and states are counted down to −17 eV. A shell may have gaps between its marks, so its centre is a mean and needn't be a level. Weight in a distant band can pull a mark far out, and the centre too.", "The shares of the highest filled and the lowest empty state are means over any states that are degenerate with them. Those within 0.3 eV can differ, since a flatter band nearby can outweigh that state.", "The rest of the states lies in shells that aren't named, such as most elements' outer s, or in no orbital, as between the atoms. Most metals' empty p shells aren't projected on, so their neighbours' counts and shares take in part of that weight.", "These states are calculated without spin–orbit coupling, which would split Br 4p, Hf 5d and Rb 4p.", "The remaining notes are on the crystal's structure and ground state.", "The gap of a halide in r²SCAN+rVV10 is typically 25 to 35% too narrow, by our tests.", "With spin–orbit coupling a gap in r²SCAN+rVV10 is usually too narrow, so it needn't be nearer the real one than the gap without."], "values": {"filled_shells": {"Rb 4p": {"electrons_per_atom": 6.0, "centre_eV": -8.97, "lower_mark_eV": -9.0, "upper_mark_eV": -8.9}, "Hf 5d": {"electrons_per_atom": 2.5, "centre_eV": null, "lower_mark_eV": null, "upper_mark_eV": -1.9}, "Br 4p": {"electrons_per_atom": 5.5, "centre_eV": -1.14, "lower_mark_eV": -2.6, "upper_mark_eV": -0.3}, "Cl 3p": {"electrons_per_atom": 5.5, "centre_eV": -1.76, "lower_mark_eV": -3.0, "upper_mark_eV": -0.5}}, "shares_within_0.3_eV_of_the_valence_band_top_percent": {"Br 4p": 60, "Cl 3p": 39, "the rest": 1}, "shares_within_0.3_eV_of_the_conduction_band_bottom_percent": {"Hf 5d": 76, "Cl 3p": 10, "Br 4p": 6, "the rest": 9}, "shares_of_the_highest_filled_state_percent": {"Br 4p": 61, "Cl 3p": 39}, "shares_of_the_lowest_empty_state_percent": {"Hf 5d": 75, "Cl 3p": 9, "Br 4p": 7, "the rest": 9}}, "structure": {"cell": {"a": 7.198, "c": 10.317}, "sites": [["Rb", "4d", 0, 0.5, 0.25], ["Hf", "2a", 0, 0, 0], ["Br", "4e", 0, 0, 0.2534], ["Cl", "8h", 0.2401, 0.2401, 0]], "relaxed_in": "r²SCAN+rVV10", "starting_structure": "a calculated one from the Alexandria database"}, "ground_state": {"method": "r²SCAN+rVV10", "program": "our DFT code", "energy_above_hull_meV_per_atom": 3, "magnetic_order": "none"}, "notes_on_the_results": {"notes": ["Part of Hf 5d lies far down, among the s bands, which pull its lower mark down to −13.6 eV, and can pull its centre too, which comes out at −3.57 eV, so neither is given as a value.", "The highest energy at which Rb 4p holds most of the states is −8.89 eV, and the next band begins 4.90 eV above that.", "The remaining notes are on the crystal's structure and ground state.", "The crystal's relaxation began in space group C2/m with 9 atoms in the primitive cell, and ended within 0.03 Å of the higher symmetry of space group I4/mmm."]}, "run_times": {"this_property": ["Our DFT code, r²SCAN+rVV10 single point with density of states (9 atoms, 5×5×5 k-mesh, 1,210-point k-mesh for the density of states): 73 s on 16 vCPUs (Intel Xeon)."]}}